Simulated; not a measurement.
{"formula": "PCl5", "space_group": "C2/m", "property": "effective masses", "method": {"name": "r²SCAN+rVV10 without spin–orbit coupling or phonons, as the bare bands' conductivity masses, averaged over each edge's carriers at 300 K", "program": "The DFT code and BoltzTraP2 26.3.1"}, "notes": ["A carrier's mass is the harmonic mean over directions.", "The distance to the next band is the least at one k-point, among the states within 0.1 eV of the edge.", "A density-of-states mass gives the effective density of states at 300 K, and can lie under the conductivity mass where a band isn't parabolic.", "Coordinates of k are in the reciprocal axes of the conventional cell.", "The remaining notes are on the crystal's structure and ground state.", "In a crystal of molecules, the gap in r²SCAN+rVV10 was typically 35 to 45% narrower than by G₀W₀ in our tests."], "caution": "Some of these results are doubtful; see the notes after them.", "structure": {"cell": {"a": 14.754, "b": 8.207, "c": 8.745, "beta": 122.63}, "sites": [["P", "2a", 0, 0, 0], ["P", "4i", 0.2356, 0, 0.7182], ["Cl", "2d", 0, 0.5, 0.5], ["Cl", "4i", 0.1629, 0, 0.0626], ["Cl", "4i", 0.2943, 0, 0.5636], ["Cl", "4i", 0.3561, 0, 0.9722], ["Cl", "8j", 0.0425, 0.1855, 0.2019], ["Cl", "8j", 0.1472, 0.1954, 0.6661]], "relaxed_in": "r²SCAN+rVV10", "starting_structure": "a calculated one from the Materials Project"}, "values": {"electron_mass_mₑ": 2.8, "electron_masses_by_direction_mₑ": {"along b": 1.9, "at 8° from [10−1]": 3.4, "at 25° from [101]": 3.9}, "electron_density_of_states_mass_mₑ": 1.8, "effective_density_of_conduction_states_at_300_K_per_cm3": 6.2e+19, "conduction_bottom_at": "Γ", "distance_to_the_next_conduction_band_eV": 0.38, "hole_mass_mₑ": 11, "hole_masses_by_direction_mₑ": {"along b": 6.3, "at 2° from [10−1]": 13, "at 23° from the normal to the ab plane": 30}, "hole_density_of_states_mass_mₑ": 14, "effective_density_of_valence_states_at_300_K_per_cm3": 1.3e+21, "valence_top_at": "zone-boundary point k = (0.5, 0.5, 0)", "distance_to_the_next_valence_band_eV": 0.0}, "ground_state": {"method": "r²SCAN+rVV10", "program": "dft", "energy_above_hull_meV_per_atom": 0, "magnetic_order": "none"}, "notes_on_the_results": {"on_the_method": {"known_error": "We have no test on crystals of molecules or on bands as narrow as its holes', whose masses depend strongly on the functional, and whose real carriers often hop as small polarons."}}, "run_times": {"this_property": ["r²SCAN+rVV10 single point with band energies, 5 runs (18 atoms, 3×3×3 k-mesh): from 8 s (bands at 39 k-points) to 31 s (bands at 320 k-points) on 16 vCPUs (AMD EPYC), summing to 92 s.", "BoltzTraP2, band interpolation and Boltzmann transport (18 atoms, 8 bands, 540 irreducible k-points): 4 s on 4 vCPUs (Intel Xeon).", "Together these used 25 vCPU-minutes."]}}